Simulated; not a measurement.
{"material": "amorphous Zr₇₀Al₁₈Mo₁₂", "family": "amorphous metals", "design": {"base": "Zr", "second": "Mo", "second_percent": 12, "third": "Al", "third_percent": 18, "fourth": null, "fourth_percent": 0}, "nominal_atomic_percent": {"Al": 18.0, "Mo": 12.0, "Zr": 70.0}, "method": "One cell of this glass, which learned potentials quenched from the melt and DFT then relaxed. One cell's values scatter about the glass's. So fast a quench leaves more disorder than a real glass has, and the composition may really crystallise or unmix. VASP then calculated the cells in r²SCAN at one k-point, without spin. A cell counts as relaxed if no force is over 0.15 eV/Å. For the moduli, our DFT code relaxed the atoms of this cell further, to a tolerance of 0.01 eV/Å, in r²SCAN at one k-point, at VASP's volume and with spin treated as in VASP. No atom moved by more than 0.04 Å. Our DFT code then relaxed the atoms again under each of six strains, at ±1%. A cell gives no moduli if an atom then moves by over 0.15 Å. One k-point is coarse for a metal, so a finer mesh could move the moduli either way. The moduli are Voigt's averages, an upper bound. Neighbours are counted within the mean of their solid-angle shells, and their means are over the atoms. The mean bond length averages each kind of bond's median. The formation energy is from the elements' crystals and molecules, whose runs had their own cutoff and k-meshes, with no correction.", "check_against_measurements": {"summary": "Against measurements on amorphous metals, this method's mean error, and its root-mean-square error in a change, were: density 3% high and 9% (31 cases); Young's modulus 9% low and 17% (58 cases, and 2 with no value). Over amorphous materials of all sorts, they were 1% high and 2% for 50 bond lengths, and 1% high and 13% for 53 coordination numbers. No formation energy or thermal conductivity was compared. Magnetisations were compared almost only for alloys rich in Fe, Co and Ni. The spins start parallel, so a dilute alloy can keep a moment here and really be no ferromagnet, as Co₄₅Y₅₅ did, with 0.12 T. Moduli for which DFT relaxed the atoms under strain, as here, weren't compared with measurements. In those that were, a learned potential proposed how the atoms shift, which relaxes them less fully, and so gives stiffer values. So this record's method is probably further below measured moduli, on average, than that comparison shows.", "properties": {"density": {"bar": "missed, with an error in a change of 9%, against a bar of 5.5% and 80% for predicting no change", "least_change_taken_as_resolved": "10%"}, "Young's modulus": {"bar": "unchecked", "least_change_taken_as_resolved": "22%"}}}, "atoms_in_the_cell": {"Al": 18, "Mo": 12, "Zr": 70}, "density_g_per_cm3": 6.292, "youngs_modulus_gpa": 68.611, "mean_coordination": 12.4, "mean_bond_length_angstrom": 3.117, "formation_energy_ev_per_atom": -0.056, "bulk_modulus_gpa": 100.056, "shear_modulus_gpa": 24.757, "failures": [], "structure_from_the_learned_potential": {"cubic_cell_side_angstrom": 12.85, "positions_angstrom": {"Al": [[3.82, 11.235, 3.761], [2.538, 9.656, 12.748], [1.812, 1.816, 0.976], [0.442, 6.772, 3.105], [1.828, 10.158, 5.403], [8.872, 12.821, 9.758], [1.844, 3.99, 9.643], [6.146, 0.784, 10.6], [11.598, 10.021, 3.139], [8.908, 11.265, 5.68], [1.662, 7.287, 11.568], [3.64, 4.302, 4.303], [7.246, 9.481, 6.972], [10.571, 2.261, 9.652], [0.031, 0.683, 6.752], [5.889, 5.348, 5.719], [6.852, 6.836, 10.269], [7.635, 7.5, 1.879]], "Mo": [[2.545, 8.065, 7.126], [9.268, 2.95, 3.902], [0.207, 8.651, 1.029], [6.437, 10.732, 4.643], [5.923, 1.481, 0.473], [5.339, 0.032, 5.277], [9.925, 11.856, 1.275], [4.568, 3.004, 9.079], [9.932, 10.525, 10.99], [1.076, 5.316, 5.641], [6.059, 4.789, 8.387], [4.773, 8.389, 11.449]], "Zr": [[9.497, 10.439, 8.33], [1.886, 2.693, 5.749], [11.911, 2.377, 4.688], [1.815, 12.107, 11.034], [1.985, 1.377, 8.714], [4.217, 12.545, 8.787], [9.731, 7.889, 10.191], [1.137, 3.997, 2.831], [1.53, 4.405, 12.532], [4.204, 3.703, 1.181], [11.981, 5.356, 10.361], [9.105, 6.091, 12.509], [5.111, 7.481, 7.921], [6.574, 10.097, 9.669], [6.14, 3.771, 11.308], [11.358, 5.331, 4.915], [7.526, 4.347, 1.341], [0.085, 7.99, 5.655], [3.115, 9.206, 9.788], [10.346, 9.206, 0.408], [12.205, 6.464, 0.31], [9.977, 0.854, 7.062], [6.15, 12.404, 2.295], [4.853, 11.257, 11.958], [0.345, 1.937, 11.154], [7.952, 6.711, 7.405], [8.705, 1.473, 1.677], [6.926, 12.322, 7.563], [1.084, 6.685, 8.716], [12.017, 9.075, 8.28], [1.718, 9.554, 2.704], [3.926, 5.801, 10.373], [5.045, 9.285, 1.849], [7.481, 2.355, 8.652], [6.355, 2.985, 3.559], [8.44, 2.295, 11.714], [10.637, 4.408, 2.185], [7.351, 9.025, 12.341], [7.773, 12.048, 12.434], [5.093, 2.465, 6.465], [10.422, 7.402, 2.707], [3.536, 1.861, 11.448], [10.801, 0.19, 11.936], [11.861, 11.041, 5.993], [11.92, 12.311, 9.239], [0.012, 11.457, 0.797], [3.645, 1.473, 3.359], [5.37, 6.085, 2.893], [8.483, 10.184, 2.869], [3.149, 7.322, 4.658], [3.193, 12.266, 1.144], [7.787, 0.891, 4.966], [11.086, 3.533, 12.32], [5.588, 6.45, 0.061], [10.525, 12.705, 3.721], [9.815, 8.536, 5.531], [8.98, 4.763, 9.677], [4.463, 10.165, 6.618], [3.248, 5.031, 7.214], [10.931, 6.275, 7.652], [12.449, 3.58, 7.701], [8.723, 3.755, 6.43], [2.736, 12.749, 6.034], [6.56, 8.113, 4.668], [8.365, 5.719, 4.163], [0.886, 12.73, 3.576], [1.504, 10.964, 8.072], [12.662, 9.492, 11.1], [11.921, 1.643, 1.632], [2.745, 6.865, 1.317]]}}, "structure_relaxed_by_dft": {"cubic_cell_side_angstrom": 12.841, "positions_angstrom": {"Al": [[3.83, 11.226, 3.769], [2.514, 9.629, 12.719], [1.802, 1.782, 0.885], [0.407, 6.768, 3.094], [1.827, 10.192, 5.414], [8.805, 12.774, 9.73], [1.905, 3.926, 9.574], [6.158, 0.824, 10.575], [11.621, 10.044, 3.154], [8.933, 11.267, 5.747], [1.627, 7.242, 11.543], [3.643, 4.258, 4.302], [7.232, 9.519, 6.973], [10.536, 2.204, 9.641], [0.012, 0.709, 6.644], [5.932, 5.295, 5.715], [6.877, 6.809, 10.32], [7.568, 7.515, 1.915]], "Mo": [[2.552, 8.12, 7.108], [9.177, 3.056, 3.871], [0.21, 8.659, 1.03], [6.476, 10.812, 4.666], [6.061, 1.617, 0.467], [5.373, 0.135, 5.141], [9.881, 11.853, 1.342], [4.568, 2.794, 8.993], [9.796, 10.392, 10.937], [1.093, 5.287, 5.654], [5.992, 4.778, 8.445], [4.812, 8.438, 11.496]], "Zr": [[9.514, 10.326, 8.303], [1.925, 2.643, 5.846], [11.848, 2.45, 4.594], [1.748, 12.077, 11.036], [1.906, 1.291, 8.746], [4.184, 12.462, 8.872], [9.809, 7.814, 10.191], [1.159, 3.967, 2.804], [1.539, 4.405, 12.478], [4.189, 3.685, 1.164], [12.036, 5.448, 10.347], [9.104, 6.104, 12.563], [5.114, 7.507, 7.973], [6.597, 10.169, 9.707], [6.149, 3.819, 11.261], [11.34, 5.374, 4.919], [7.469, 4.331, 1.285], [0.071, 7.998, 5.645], [3.077, 9.152, 9.795], [10.413, 9.265, 0.401], [12.158, 6.431, 0.321], [9.959, 0.92, 7.08], [6.153, 12.41, 2.295], [4.816, 11.261, 11.955], [0.261, 1.924, 11.11], [7.886, 6.764, 7.407], [8.738, 1.505, 1.701], [6.847, 12.379, 7.524], [1.14, 6.614, 8.631], [12.104, 9.007, 8.346], [1.749, 9.522, 2.763], [3.905, 5.766, 10.395], [5.019, 9.286, 1.807], [7.517, 2.379, 8.606], [6.36, 2.973, 3.561], [8.501, 2.265, 11.695], [10.629, 4.453, 2.169], [7.401, 9.065, 12.376], [7.713, 12.084, 12.459], [5.119, 2.47, 6.434], [10.379, 7.463, 2.682], [3.533, 1.833, 11.409], [10.766, 0.055, 11.897], [11.874, 11.006, 6.036], [11.85, 12.281, 9.135], [0.051, 11.502, 0.843], [3.612, 1.465, 3.319], [5.317, 6.119, 2.898], [8.489, 10.209, 2.919], [3.111, 7.23, 4.628], [3.14, 12.193, 1.168], [7.869, 0.866, 4.96], [11.062, 3.558, 12.255], [5.522, 6.448, 0.096], [10.589, 12.687, 3.777], [9.775, 8.528, 5.557], [9.044, 4.767, 9.686], [4.457, 10.149, 6.559], [3.331, 5.017, 7.192], [10.868, 6.256, 7.62], [12.417, 3.557, 7.695], [8.729, 3.826, 6.427], [2.791, 12.735, 6.063], [6.506, 8.136, 4.669], [8.363, 5.788, 4.181], [0.876, 12.729, 3.594], [1.543, 10.942, 8.124], [12.714, 9.508, 11.1], [11.918, 1.589, 1.567], [2.709, 6.76, 1.344]]}}, "run_times": ["tight r²SCAN relaxation in our DFT code, 6 runs (100 atoms): 42 to 141 s each on 16 vCPUs (AMD EPYC, Intel Xeon).", "r²SCAN relaxations in our DFT code at a strain of each sign, 16 runs (100 atoms): 86 to 346 s each on 16 vCPUs (AMD EPYC, Intel Xeon)."]}